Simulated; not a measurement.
{"formula": "CaZnBi2", "space_group": "P4/nmm", "property": "electric field gradients and quadrupole couplings", "method": {"name": "r²SCAN+rVV10", "program": "dft", "known_error": "In our tests on 74 crystals, 83 quadrupole couplings of various elements lay typically 10% from the measured ones, and within 25% four times in five, though small ones can be far off."}, "notes": ["The gradients are for atoms at rest. Vzz is the tensor's principal value of largest size. A coupling is the size of eQVzz/h, for the isotope's tabulated quadrupole moment Q (Stone, IAEA, INDC(NDS)-0833, 2021, and for Bi arXiv:2503.19488). A site's number counts its element's sites in the structure's order. The gradients are calculated with harder PAW data than usual, which can change the gradients at elements other than Bi by about a tenth.", "Spin–orbit coupling is left out, which can move the gradients at and beside Bi. In our tests it moved some heavy elements' by next to nothing, and Bi's in Bi₂Se₃ by over half."], "caution": "Some of these results are doubtful; see the notes after them.", "structure": {"origin_choice": 2, "cell": {"a": 4.476, "c": 10.808}, "sites": [["Ca", "2c", 0.25, 0.25, 0.2612], ["Zn", "2a", 0.75, 0.25, 0], ["Bi", "2b", 0.75, 0.25, 0.5], ["Bi", "2c", 0.25, 0.25, 0.835]], "relaxed_in": "r²SCAN+rVV10", "starting_structure": "a calculated one from the Alexandria database"}, "values": {"sites": {"Ca": {"Vzz_1e21_V_per_m2": 0.28, "asymmetry": 0.0, "isotope": "43Ca", "quadrupole_coupling_size_MHz": 0.278, "highest_NQR_line_MHz": 0.06}, "Zn": {"Vzz_1e21_V_per_m2": -1.5, "asymmetry": 0.0, "isotope": "67Zn", "quadrupole_coupling_size_MHz": 4.41, "highest_NQR_line_MHz": 1.32}, "Bi1": {"Vzz_1e21_V_per_m2": -86.5, "asymmetry": 0.0, "Vzz_axis": "along c", "isotope": "209Bi", "quadrupole_coupling_size_MHz": 883, "highest_NQR_line_MHz": 147}, "Bi2": {"Vzz_1e21_V_per_m2": 15.8, "asymmetry": 0.0, "Vzz_axis": "along c", "isotope": "209Bi", "quadrupole_coupling_size_MHz": 161, "highest_NQR_line_MHz": 26.8}}}, "ground_state": {"method": "r²SCAN+rVV10", "program": "dft", "energy_above_hull_meV_per_atom": 39, "magnetic_order": "none"}, "notes_on_the_results": {"notes": ["By Löwdin's projections, Bi1's p orbital along the axis of Vzz holds 1.47 electrons, and the two across it 0.99 each on average; Bi2's p orbital along the axis of Vzz holds 1.38 electrons, and the two across it 1.42 each on average. These counts move charge from anions to cations, so they compare only between sites with like neighbours, and to about 0.03 electron. In our tests such counts followed large changes of a gradient, but not always those of about 10%.", "At Ca and Zn, a coarser mesh of k-points may change the gradient by up to a quarter, or by 0.04 × 10²¹ V/m² where it is small.", "The remaining notes are on the crystal's structure and ground state.", "Spin–orbit coupling takes the ground state's density of states at the Fermi level from 0.17 to 0.21 per eV per atom."]}, "run_times": {"this_property": ["r²SCAN+rVV10 single point with electric field gradients, 2 runs (8 atoms, 800 eV cutoff): 24 s (800 k-points) and 39 s (1,960 k-points) on 16 vCPUs (AMD EPYC).", "r²SCAN+rVV10 single point (8 atoms, 384 k-points): 20 s on 4 vCPUs (AMD EPYC).", "Together these used 18 vCPU-minutes."]}}